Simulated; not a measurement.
{"formula": "Ni(PF6)2", "space_group": "P-1", "property": "refractive index and optical absorption", "method": {"name": "r²SCAN+U+rVV10 by independent particles, moved to HSE06's gap, without excitons, local fields, phonons or spin–orbit coupling", "program": "dft", "known_error": "We have no test on magnets, and in our tests on 54 other crystals with direct gaps over 1.2 eV, it missed the refractive index measured below the gap by 3% on average."}, "notes": ["In a magnet one shift for all transitions is crude, and those within an ion's own shell, which colour many such crystals, are missing. Local fields would lower the index and the absorption most for light polarised perpendicular to its layers. In our tests on four layered semiconductors, that index less the one within the layers was 0.2 to 0.6 too high, so a large birefringence may be half the real one, and a small one many times too small or of the wrong sign.", "The onsets share the error of HSE06's gap. In our tests on 44 magnetic insulators of 3d metals, HSE06 missed the measured gap, mostly an edge of absorption, by 0.7 eV on average, and was usually too wide.", "Coordinates of k are in the reciprocal axes of the conventional cell.", "The remaining notes are on the crystal's structure and ground state.", "In our tests on five chlorides and bromides, the gap in r²SCAN with a U was up to 1.5 eV too narrow. We have tested no fluoride, whose gap may be several eV too narrow.", "r²SCAN+U+rVV10 can choose the wrong magnetic order, or give one to a crystal that really has none."], "caution": "The crystal's structure or ground state is in some doubt; see the notes after the results.", "structure": {"cell": {"a": 4.675, "b": 5.018, "c": 8.135, "alpha": 74.59, "beta": 89.91, "gamma": 62.23}, "sites": [["Ni", "1a", 0, 0, 0], ["P", "2i", 0.2583, 0.5056, 0.7413], ["F", "2i", 0.0077, 0.2834, 0.4186], ["F", "2i", 0.0104, 0.7149, 0.8636], ["F", "2i", 0.0817, 0.2761, 0.7972], ["F", "2i", 0.4258, 0.7177, 0.7156], ["F", "2i", 0.4863, 0.7272, 0.0691], ["F", "2i", 0.4998, 0.7264, 0.3511]], "relaxed_in": "r²SCAN+U+rVV10 (U = 2.4 eV on Ni)", "starting_structure": "a guess, made by putting other elements into a known structure and scaling its cell"}, "values": {"refractive_index_at_long_wavelengths": 1.44, "electronic_permittivity": 2.08, "refractive_index_at_589_nm": 1.45, "birefringence_at_long_wavelengths": 0.002, "birefringence_at_589_nm": 0.002, "abbe_number": 110, "onset_of_direct_absorption_at_1_per_μm_eV": 6.58, "onset_above_band_gap_eV": 0.22, "onset_of_direct_absorption_at_10_per_μm_eV": 8.16, "direct_absorption_at_589_nm_per_μm": 0, "efficiency_of_an_ideal_solar_cell_0.5_μm_thick_by_direct_absorption_percent": 0.0}, "ground_state": {"method": "r²SCAN+U+rVV10", "program": "dft", "energy_above_hull_meV_per_atom": 21, "magnetic_order": "ferromagnetic", "kind_of_order_is_decided_in_this_method": false}, "notes_on_the_results": {"notes": ["Every transition is moved up by 1.23 eV, which makes the least direct gap 6.36 eV, as in HSE06. That is also its band gap.", "The transition across r²SCAN+U+rVV10's least direct gap, at the zone-boundary point k = (0, 0.5, 0.5), is forbidden or nearly so: its Kane energy 2|p|²/m is under 0.01 eV. No transition at that point up to 3.0 eV higher has a mean Kane energy of 1 eV.", "Some polarisation reaches 1 per μm at 6.53 eV, and at 6.79 eV all of them do, a spread of 0.26 eV. The first polarisation lies at 39° from b and the last perpendicular to the ab plane, 89° apart.", "Up to 13 eV, the mean ε₂, smoothed by 0.1 eV, has peaks of 0.19 at 7.0 eV, 0.36 at 8.2 eV and 1.0 at 12.4 eV.", "The remaining notes are on the crystal's structure and ground state.", "The magnetic order is undecided, since the lowest states are too close to rank with confidence.", "The gap depends on the order: in r²SCAN+U+rVV10 and on the same k-points, another state, with opposed spins and no net moment, has a gap that is 0.08 eV wider."]}, "run_times": {"this_property": ["HSE06 single point with band energies (15 atoms, 32 k-points, bands at 3 k-points, spin-polarised): 26 s on 16 vCPUs (AMD EPYC).", "r²SCAN+U+rVV10 single point with independent-particle optics (15 atoms, 256 k-points, 101 bands, k·p interpolation between the k-points, spin-polarised): 52 s on 16 vCPUs (AMD EPYC).", "r²SCAN+U+rVV10 single point with independent-particle optics (15 atoms, 256 k-points, 1 k-point for the optics, 31 empty bands, spin-polarised): 68 s on 16 vCPUs (AMD EPYC).", "Together these used 39 vCPU-minutes."]}}